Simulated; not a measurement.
{"material": "amorphous BeTiO₃ on GaN", "family": "amorphous insulators on GaN and silicon carbide", "design": {"channel": "GaN", "host": "Ti", "guest": "Be", "share": 0.5, "nitrogen": 0}, "what": "one periodic stack of amorphous BeTiO₃ and GaN(0001), with two interfaces", "formula": "Be25Ga120Ti25H18N120O84", "method": "Quenched from the melt with the learned potential PET-MAD, and partly relaxed in r²SCAN with the channel's inner planes held. The barriers use this stack's line-up, HSE06 edges for the channel, and dielectric-dependent PBE0 edges for the vibrating glass. The channel is two mirrored halves, whose backs are capped with hydrogen and face each other across a gap.", "check_against_measurements": {"summary": "Barriers for holes were compared with 18 photoemission values from three groups, mostly of simple oxides on GaN. A change of insulator within one group's values was 0.63 eV off, against 1.03 eV for predicting no change, but among the metal oxides alone it was hardly better than predicting no change. Barriers for electrons failed the same check (1.6 eV off, no better than no change), and oxynitrides, the interface's own dipole and the other properties are unchecked.", "properties": {"barrier for holes": {"bar": "missed, with an error in a change of 0.63 eV, where 0.5 was allowed and predicting no change gives 1.03", "least_change_taken_as_resolved": "0.65 eV"}}, "failed": {"barrier for electrons": "an error in a change of 1.63 eV, against a bar of 0.50 and 1.60 for predicting no change"}}, "known_limit": "Against 12 measured cases on GaN and SiC, ten of this method's conduction edges were within about 0.8 eV, as often high as low. MgO's was about 3 eV too low, and that of an oxide of Al and Ti 1.5 eV too high. So a change in the barrier for electrons between insulators was no better than predicting none.", "caveats": ["By our own rule, a cell is partly crystallised if its cations' strongest Bragg peak is over half a perfect crystal's. Glassy ones have 0.15 to 0.4 of it, and some lie between.", "The hybrid's gaps of these glasses can miss those of real films by about 2 eV either way. Silica's is 9.9 eV against a measured 8.9 (Afanas'ev and Stesmans, 2000), and MgO's barriers on GaN are 2.3 eV for holes and 0.1 for electrons, against a measured 1.2 and 2.8 (Supardan and colleagues, 2019)."], "against_photoemission": "This very pair wasn't compared. In the check's TiO₂ on GaN, the insulator's conduction edge over the channel's valence edge is 0.53 eV above one group's measured value, and the barrier for holes is 0.34 eV above one group's measured value. This design may miss by another amount.", "quench_ps": 14.7, "partly_crystallised": false, "strongest_bragg_peak_of_the_cations": 0.225, "barriers_ev": {"electrons": 0.852, "holes": 1.198}, "r2scan_gap_at_one_k_point_ev": 1.95, "largest_force_left_ev_angstrom": 0.097, "structure_from_learned_potential": {"lattice_angstrom": [[9.567, 5.524, 0.0], [-9.567, 5.524, 0.0], [0.0, 0.0, 45.599]], "sites_fractional": [["Ga", 0.9976, 0.4994, 0.6146], ["Ga", 0.1676, 0.8338, 0.6141], ["Ga", 0.0037, 0.0112, 0.6173], ["Ga", 0.1655, 0.3375, 0.6156], ["Ga", 0.3333, 0.6644, 0.6127], ["Ga", 0.3457, 0.1715, 0.6162], ["Ga", 0.4947, 0.497, 0.6128], ["Ga", 0.6767, 0.8354, 0.617], ["Ga", 0.5026, 0.9975, 0.6149], ["Ga", 0.6717, 0.3413, 0.6163], ["Ga", 0.8354, 0.6664, 0.6158], ["Ga", 0.8265, 0.1623, 0.6176], ["N", 0.166, 0.6656, 0.6002], ["N", 0.3368, 0.0014, 0.6012], ["N", 0.1755, 0.1729, 0.603], ["N", 0.3284, 0.4984, 0.5992], ["N", 0.5062, 0.831, 0.6014], ["N", 0.5059, 0.3369, 0.6], ["N", 0.666, 0.6653, 0.6019], ["N", 0.8357, 0.0028, 0.6012], ["N", 0.6652, 0.1688, 0.6022], ["N", 0.8359, 0.5034, 0.6], ["N", 0.0014, 0.8406, 0.6031], ["N", 0.9945, 0.328, 0.6021], ["Ga", 0.1661, 0.6661, 0.5579], ["Ga", 0.3342, 0.0008, 0.5585], ["Ga", 0.1682, 0.1676, 0.5594], ["Ga", 0.3323, 0.4993, 0.5573], ["Ga", 0.5017, 0.8332, 0.5585], ["Ga", 0.5012, 0.3334, 0.558], ["Ga", 0.6668, 0.667, 0.5588], ["Ga", 0.8336, 0.0006, 0.5588], ["Ga", 0.667, 0.1675, 0.5591], ["Ga", 0.8332, 0.5002, 0.5581], ["Ga", 0.9998, 0.8347, 0.5592], ["Ga", 0.9988, 0.332, 0.559], ["N", 0.0, 0.5, 0.5443], ["N", 0.1667, 0.8333, 0.5443], ["N", 0.0, 0.0, 0.5443], ["N", 0.1667, 0.3333, 0.5443], ["N", 0.3333, 0.6667, 0.5443], ["N", 0.3333, 0.1667, 0.5443], ["N", 0.5, 0.5, 0.5443], ["N", 0.6667, 0.8333, 0.5443], ["N", 0.5, 0.0, 0.5443], ["N", 0.6667, 0.3333, 0.5443], ["N", 0.8333, 0.6667, 0.5443], ["N", 0.8333, 0.1667, 0.5443], ["Ga", 0.0, 0.5, 0.5014], ["Ga", 0.1667, 0.8333, 0.5014], ["Ga", 0.0, 0.0, 0.5014], ["Ga", 0.1667, 0.3333, 0.5014], ["Ga", 0.3333, 0.6667, 0.5014], ["Ga", 0.3333, 0.1667, 0.5014], ["Ga", 0.5, 0.5, 0.5014], ["Ga", 0.6667, 0.8333, 0.5014], ["Ga", 0.5, 0.0, 0.5014], ["Ga", 0.6667, 0.3333, 0.5014], ["Ga", 0.8333, 0.6667, 0.5014], ["Ga", 0.8333, 0.1667, 0.5014], ["N", 0.1667, 0.6667, 0.4874], ["N", 0.3333, 1.0, 0.4874], ["N", 0.1667, 0.1667, 0.4874], ["N", 0.3333, 0.5, 0.4874], ["N", 0.5, 0.8333, 0.4874], ["N", 0.5, 0.3333, 0.4874], ["N", 0.6667, 0.6667, 0.4874], ["N", 0.8333, 1.0, 0.4874], ["N", 0.6667, 0.1667, 0.4874], ["N", 0.8333, 0.5, 0.4874], ["N", 0.0, 0.8333, 0.4874], ["N", 1.0, 0.3333, 0.4874], ["Ga", 0.1667, 0.6667, 0.4444], ["Ga", 0.3333, 1.0, 0.4444], ["Ga", 0.1667, 0.1667, 0.4444], ["Ga", 0.3333, 0.5, 0.4444], ["Ga", 0.5, 0.8333, 0.4444], ["Ga", 0.5, 0.3333, 0.4444], ["Ga", 0.6667, 0.6667, 0.4444], ["Ga", 0.8333, 1.0, 0.4444], ["Ga", 0.6667, 0.1667, 0.4444], ["Ga", 0.8333, 0.5, 0.4444], ["Ga", 0.0, 0.8333, 0.4444], ["Ga", 1.0, 0.3333, 0.4444], ["N", 0.0, 0.5, 0.4304], ["N", 0.1667, 0.8333, 0.4304], ["N", 0.0, 0.0, 0.4304], ["N", 0.1667, 0.3333, 0.4304], ["N", 0.3333, 0.6667, 0.4304], ["N", 0.3333, 0.1667, 0.4304], ["N", 0.5, 0.5, 0.4304], ["N", 0.6667, 0.8333, 0.4304], ["N", 0.5, 0.0, 0.4304], ["N", 0.6667, 0.3333, 0.4304], ["N", 0.8333, 0.6667, 0.4304], ["N", 0.8333, 0.1667, 0.4304], ["Ga", 0.0, 0.5, 0.3875], ["Ga", 0.1667, 0.8333, 0.3875], ["Ga", 0.0, 0.0, 0.3875], ["Ga", 0.1667, 0.3333, 0.3875], ["Ga", 0.3333, 0.6667, 0.3875], ["Ga", 0.3333, 0.1667, 0.3875], ["Ga", 0.5, 0.5, 0.3875], ["Ga", 0.6667, 0.8333, 0.3875], ["Ga", 0.5, 0.0, 0.3875], ["Ga", 0.6667, 0.3333, 0.3875], ["Ga", 0.8333, 0.6667, 0.3875], ["Ga", 0.8333, 0.1667, 0.3875], ["N", 0.1667, 0.6667, 0.3734], ["N", 0.3333, 1.0, 0.3734], ["N", 0.1667, 0.1667, 0.3734], ["N", 0.3333, 0.5, 0.3734], ["N", 0.5, 0.8333, 0.3734], ["N", 0.5, 0.3333, 0.3734], ["N", 0.6667, 0.6667, 0.3734], ["N", 0.8333, 1.0, 0.3734], ["N", 0.6667, 0.1667, 0.3734], ["N", 0.8333, 0.5, 0.3734], ["N", 0.0, 0.8333, 0.3734], ["N", 1.0, 0.3333, 0.3734], ["H", 0.3333, 1.0, 0.3511], ["H", 0.1667, 0.1667, 0.3511], ["H", 0.3333, 0.5, 0.3511], ["H", 0.5, 0.8333, 0.3511], ["H", 0.6667, 0.6667, 0.3511], ["H", 0.6667, 0.1667, 0.3511], ["H", 0.8333, 0.5, 0.3511], ["H", 0.0, 0.8333, 0.3511], ["H", 1.0, 0.3333, 0.3511], ["Ga", 0.9951, 0.5002, 0.9998], ["Ga", 0.1621, 0.838, 0.9998], ["Ga", 0.995, 0.9971, 1.0], ["Ga", 0.1534, 0.3246, 0.9991], ["Ga", 0.3309, 0.6597, 0.9984], ["Ga", 0.334, 0.1663, 0.0004], ["Ga", 0.4943, 0.498, 0.0014], ["Ga", 0.6657, 0.8318, 0.0009], ["Ga", 0.4914, 0.9906, 0.0019], ["Ga", 0.665, 0.3334, 0.0011], ["Ga", 0.8278, 0.6657, 0.0037], ["Ga", 0.8288, 0.165, 0.0036], ["N", 0.167, 0.6696, 0.0119], ["N", 0.3299, 0.9997, 0.0152], ["N", 0.165, 0.1637, 0.0131], ["N", 0.3233, 0.4915, 0.0134], ["N", 0.4963, 0.8268, 0.0144], ["N", 0.4976, 0.3332, 0.0146], ["N", 0.6592, 0.6627, 0.0154], ["N", 0.8305, 0.9974, 0.0155], ["N", 0.6574, 0.1623, 0.014], ["N", 0.8299, 0.4989, 0.0155], ["N", 0.9959, 0.8326, 0.0151], ["N", 0.9947, 0.3352, 0.0151], ["Ga", 0.1673, 0.6675, 0.0559], ["Ga", 0.3328, 0.0001, 0.0574], ["Ga", 0.1666, 0.1664, 0.0564], ["Ga", 0.3316, 0.499, 0.0565], ["Ga", 0.4995, 0.832, 0.0569], ["Ga", 0.4998, 0.3333, 0.0572], ["Ga", 0.6655, 0.6663, 0.0577], ["Ga", 0.8332, 0.9989, 0.0575], ["Ga", 0.6651, 0.1662, 0.0572], ["Ga", 0.8334, 0.4996, 0.0576], ["Ga", 0.0003, 0.834, 0.0574], ["Ga", 0.0002, 0.3344, 0.0573], ["N", 0.0, 0.5, 0.071], ["N", 0.1667, 0.8333, 0.071], ["N", 0.0, 0.0, 0.071], ["N", 0.1667, 0.3333, 0.071], ["N", 0.3333, 0.6667, 0.071], ["N", 0.3333, 0.1667, 0.071], ["N", 0.5, 0.5, 0.071], ["N", 0.6667, 0.8333, 0.071], ["N", 0.5, 0.0, 0.071], ["N", 0.6667, 0.3333, 0.071], ["N", 0.8333, 0.6667, 0.071], ["N", 0.8333, 0.1667, 0.071], ["Ga", 0.0, 0.5, 0.1139], ["Ga", 0.1667, 0.8333, 0.1139], ["Ga", 0.0, 0.0, 0.1139], ["Ga", 0.1667, 0.3333, 0.1139], ["Ga", 0.3333, 0.6667, 0.1139], ["Ga", 0.3333, 0.1667, 0.1139], ["Ga", 0.5, 0.5, 0.1139], ["Ga", 0.6667, 0.8333, 0.1139], ["Ga", 0.5, 0.0, 0.1139], ["Ga", 0.6667, 0.3333, 0.1139], ["Ga", 0.8333, 0.6667, 0.1139], ["Ga", 0.8333, 0.1667, 0.1139], ["N", 0.1667, 0.6667, 0.128], ["N", 0.3333, 1.0, 0.128], ["N", 0.1667, 0.1667, 0.128], ["N", 0.3333, 0.5, 0.128], ["N", 0.5, 0.8333, 0.128], ["N", 0.5, 0.3333, 0.128], ["N", 0.6667, 0.6667, 0.128], ["N", 0.8333, 1.0, 0.128], ["N", 0.6667, 0.1667, 0.128], ["N", 0.8333, 0.5, 0.128], ["N", 0.0, 0.8333, 0.128], ["N", 1.0, 0.3333, 0.128], ["Ga", 0.1667, 0.6667, 0.1709], ["Ga", 0.3333, 1.0, 0.1709], ["Ga", 0.1667, 0.1667, 0.1709], ["Ga", 0.3333, 0.5, 0.1709], ["Ga", 0.5, 0.8333, 0.1709], ["Ga", 0.5, 0.3333, 0.1709], ["Ga", 0.6667, 0.6667, 0.1709], ["Ga", 0.8333, 1.0, 0.1709], ["Ga", 0.6667, 0.1667, 0.1709], ["Ga", 0.8333, 0.5, 0.1709], ["Ga", 0.0, 0.8333, 0.1709], ["Ga", 1.0, 0.3333, 0.1709], ["N", 0.0, 0.5, 0.1849], ["N", 0.1667, 0.8333, 0.1849], ["N", 0.0, 0.0, 0.1849], ["N", 0.1667, 0.3333, 0.1849], ["N", 0.3333, 0.6667, 0.1849], ["N", 0.3333, 0.1667, 0.1849], ["N", 0.5, 0.5, 0.1849], ["N", 0.6667, 0.8333, 0.1849], ["N", 0.5, 0.0, 0.1849], ["N", 0.6667, 0.3333, 0.1849], ["N", 0.8333, 0.6667, 0.1849], ["N", 0.8333, 0.1667, 0.1849], ["Ga", 0.0, 0.5, 0.2278], ["Ga", 0.1667, 0.8333, 0.2278], ["Ga", 0.0, 0.0, 0.2278], ["Ga", 0.1667, 0.3333, 0.2278], ["Ga", 0.3333, 0.6667, 0.2278], ["Ga", 0.3333, 0.1667, 0.2278], ["Ga", 0.5, 0.5, 0.2278], ["Ga", 0.6667, 0.8333, 0.2278], ["Ga", 0.5, 0.0, 0.2278], ["Ga", 0.6667, 0.3333, 0.2278], ["Ga", 0.8333, 0.6667, 0.2278], ["Ga", 0.8333, 0.1667, 0.2278], ["N", 0.1667, 0.6667, 0.2419], ["N", 0.3333, 1.0, 0.2419], ["N", 0.1667, 0.1667, 0.2419], ["N", 0.3333, 0.5, 0.2419], ["N", 0.5, 0.8333, 0.2419], ["N", 0.5, 0.3333, 0.2419], ["N", 0.6667, 0.6667, 0.2419], ["N", 0.8333, 1.0, 0.2419], ["N", 0.6667, 0.1667, 0.2419], ["N", 0.8333, 0.5, 0.2419], ["N", 0.0, 0.8333, 0.2419], ["N", 1.0, 0.3333, 0.2419], ["H", 0.3333, 1.0, 0.2642], ["H", 0.1667, 0.1667, 0.2642], ["H", 0.3333, 0.5, 0.2642], ["H", 0.5, 0.8333, 0.2642], ["H", 0.6667, 0.6667, 0.2642], ["H", 0.6667, 0.1667, 0.2642], ["H", 0.8333, 0.5, 0.2642], ["H", 0.0, 0.8333, 0.2642], ["H", 1.0, 0.3333, 0.2642], ["Ti", 0.5475, 0.381, 0.9391], ["Be", 0.4332, 0.0487, 0.7079], ["O", 0.3404, 0.6666, 0.7403], ["Ti", 0.8432, 0.0075, 0.6823], ["O", 0.4981, 0.3598, 0.6978], ["O", 0.5006, 0.9506, 0.6547], ["Be", 0.074, 0.2202, 0.6731], ["Ti", 0.9958, 0.5324, 0.7286], ["O", 0.4277, 0.9094, 0.7564], ["O", 0.4888, 0.488, 0.9596], ["O", 0.8819, 0.5008, 0.7659], ["O", 0.8223, 0.7122, 0.7577], ["O", 0.1992, 0.828, 0.6533], ["Ti", 0.2901, 0.3935, 0.7748], ["Be", 0.1331, 0.3607, 0.9321], ["O", 0.9747, 0.522, 0.9606], ["Be", 0.504, 0.5128, 0.7054], ["Ti", 0.347, 0.0143, 0.9408], ["O", 0.8506, 0.8484, 0.9156], ["O", 0.5105, 0.1102, 0.9143], ["O", 0.2782, 0.7565, 0.7977], ["Be", 0.0206, 0.2525, 0.735], ["Ti", 0.8508, 0.6214, 0.7873], ["O", 0.928, 0.3326, 0.7403], ["O", 0.0915, 0.2886, 0.9612], ["O", 0.2529, 0.7797, 0.8607], ["O", 0.2479, 0.9547, 0.8288], ["O", 0.3537, 0.6131, 0.8691], ["O", 0.8118, 0.1393, 0.9642], ["O", 0.3933, 0.5731, 0.7893], ["O", 0.9969, 0.1825, 0.7022], ["O", 0.5024, 0.0775, 0.8075], ["O", 0.3611, 0.5065, 0.6996], ["O", 0.7455, 0.8414, 0.6559], ["Be", 0.4703, 0.7223, 0.8919], ["O", 0.437, 0.3015, 0.9049], ["Be", 0.7436, 0.7065, 0.6696], ["O", 0.5396, 0.5187, 0.7415], ["O", 0.6315, 0.8191, 0.7574], ["O", 0.5969, 0.8545, 0.8737], ["Ti", 0.6429, 0.8165, 0.8382], ["O", 0.7069, 0.0255, 0.7061], ["Be", 0.332, 0.509, 0.6668], ["O", 0.9771, 0.4895, 0.6545], ["Ti", 0.7657, 0.0048, 0.7438], ["O", 0.5138, 0.0434, 0.8619], ["O", 0.1071, 0.1078, 0.9136], ["Ti", 0.661, 0.1995, 0.8337], ["Be", 0.56, 0.2621, 0.6741], ["O", 0.2771, 0.4096, 0.9187], ["O", 0.8249, 0.8932, 0.7161], ["O", 0.3877, 0.4046, 0.8362], ["O", 0.4022, 0.2034, 0.6549], ["O", 0.9726, 0.9971, 0.9597], ["Ti", 0.7826, 0.2939, 0.7668], ["O", 0.185, 0.3792, 0.7438], ["O", 0.581, 0.6309, 0.8443], ["Be", 0.0407, 0.1226, 0.7878], ["Be", 0.2583, 0.5195, 0.7207], ["Be", 0.564, 0.5007, 0.8266], ["O", 0.524, 0.6473, 0.9144], ["O", 0.1355, 0.7103, 0.7455], ["Be", 0.4257, 0.7975, 0.946], ["O", 0.3561, 0.646, 0.9579], ["O", 0.0153, 0.8839, 0.8596], ["Ti", 0.0342, 0.9067, 0.9293], ["Ti", 0.495, 0.3245, 0.7397], ["O", 0.2886, 0.129, 0.868], ["Be", 0.6462, 0.0769, 0.6783], ["Be", 0.4239, 0.3394, 0.6677], ["Ti", 0.9868, 0.3099, 0.8718], ["O", 0.6754, 0.3641, 0.9608], ["O", 0.7799, 0.1138, 0.657], ["Be", 0.1321, 0.931, 0.802], ["O", 0.0724, 0.4895, 0.8661], ["Ti", 0.3343, 0.8121, 0.6692], ["O", 0.6918, 0.3681, 0.6562], ["Be", 0.4206, 0.5449, 0.8513], ["Ti", 0.4683, 0.1839, 0.8786], ["Ti", 0.873, 0.5759, 0.9393], ["Ti", 0.435, 0.7433, 0.7743], ["Be", 0.1569, 0.7752, 0.7772], ["O", 0.3238, 0.6446, 0.6543], ["O", 0.052, 0.0122, 0.8067], ["O", 0.8009, 0.2089, 0.8603], ["O", 0.1529, 0.3698, 0.6579], ["Ti", 0.9119, 0.1166, 0.9383], ["O", 0.6121, 0.2855, 0.7599], ["O", 0.9546, 0.1159, 0.7595], ["O", 0.999, 0.2897, 0.9119], ["O", 0.3859, 0.1772, 0.9599], ["Ti", 0.3712, 0.8818, 0.8267], ["O", 0.0112, 0.078, 0.6559], ["Be", 0.0826, 0.4654, 0.6716], ["O", 0.8193, 0.9281, 0.8331], ["O", 0.5996, 0.3048, 0.8532], ["Ti", 0.2399, 0.2487, 0.894], ["O", 0.5658, 0.1462, 0.6911], ["O", 0.7564, 0.048, 0.913], ["O", 0.3456, 0.8811, 0.7056], ["O", 0.8785, 0.5279, 0.7033], ["O", 0.4256, 0.925, 0.9631], ["O", 0.6584, 0.8092, 0.9611], ["O", 0.2217, 0.9528, 0.9092], ["O", 0.3676, 0.2832, 0.7693], ["Ti", 0.4178, 0.0572, 0.7685], ["Ti", 0.6959, 0.7137, 0.7344], ["Be", 0.8413, 0.5073, 0.6684], ["O", 0.1637, 0.9088, 0.9619], ["Be", 0.4013, 0.5463, 0.9368], ["O", 0.5248, 0.8457, 0.8144], ["O", 0.649, 0.6441, 0.6962], ["O", 0.0289, 0.7554, 0.7989], ["O", 0.8272, 0.6443, 0.6558], ["O", 0.7925, 0.2974, 0.8067], ["Be", 0.2964, 0.7861, 0.7343], ["Be", 0.2202, 0.624, 0.8651], ["Be", 0.9623, 0.9427, 0.8339], ["O", 0.6931, 0.533, 0.8087], ["O", 0.3938, 0.1227, 0.7315], ["O", 0.2344, 0.9543, 0.7755], ["O", 0.8255, 0.6816, 0.9632], ["O", 0.6944, 0.529, 0.9197], ["O", 0.4476, 0.8333, 0.9135], ["O", 0.7027, 0.1009, 0.7635], ["Be", 0.2281, 0.3041, 0.8324], ["O", 0.4308, 0.4617, 0.6509], ["O", 0.1366, 0.269, 0.8616], ["Ti", 0.1799, 0.9109, 0.8664], ["Ti", 0.6958, 0.7158, 0.9333], ["Ti", 0.5923, 0.9962, 0.8966], ["O", 0.1541, 0.2779, 0.8017], ["O", 0.1295, 0.5213, 0.7031], ["O", 0.9961, 0.7223, 0.9188]]}, "structure_after_r2scan": {"lattice_angstrom": [[9.567, 5.524, 0.0], [-9.567, 5.524, 0.0], [0.0, 0.0, 45.599]], "sites_fractional": [["Ga", 0.0003, 0.5003, 0.6144], ["Ga", 0.1708, 0.8348, 0.6142], ["Ga", 0.0066, 0.0125, 0.617], ["Ga", 0.1678, 0.3386, 0.6153], ["Ga", 0.3363, 0.666, 0.6124], ["Ga", 0.3485, 0.1725, 0.6159], ["Ga", 0.497, 0.4976, 0.6125], ["Ga", 0.6795, 0.8363, 0.6168], ["Ga", 0.505, 0.9983, 0.6145], ["Ga", 0.6744, 0.3423, 0.6158], ["Ga", 0.8381, 0.6672, 0.6156], ["Ga", 0.8293, 0.1631, 0.6171], ["N", 0.1685, 0.6668, 0.6002], ["N", 0.3394, 0.0022, 0.6012], ["N", 0.1783, 0.1745, 0.6028], ["N", 0.3307, 0.4996, 0.5991], ["N", 0.5089, 0.8323, 0.6012], ["N", 0.5084, 0.3379, 0.5997], ["N", 0.6686, 0.6662, 0.6018], ["N", 0.8382, 0.0035, 0.6011], ["N", 0.6677, 0.1697, 0.6021], ["N", 0.8387, 0.5045, 0.5999], ["N", 0.0045, 0.8415, 0.6031], ["N", 0.9971, 0.3292, 0.6019], ["Ga", 0.1663, 0.6662, 0.5579], ["Ga", 0.3345, 0.0009, 0.5585], ["Ga", 0.1686, 0.1679, 0.5593], ["Ga", 0.3324, 0.4994, 0.5573], ["Ga", 0.5021, 0.8334, 0.5584], ["Ga", 0.5014, 0.3335, 0.5579], ["Ga", 0.6671, 0.6671, 0.5588], ["Ga", 0.8339, 0.0007, 0.5587], ["Ga", 0.6673, 0.1677, 0.559], ["Ga", 0.8335, 0.5004, 0.558], ["Ga", 0.0003, 0.8349, 0.5593], ["Ga", 0.999, 0.3321, 0.5589], ["N", 0.0, 0.5, 0.5443], ["N", 0.1667, 0.8333, 0.5443], ["N", 0.0, 0.0, 0.5443], ["N", 0.1667, 0.3333, 0.5443], ["N", 0.3333, 0.6667, 0.5443], ["N", 0.3333, 0.1667, 0.5443], ["N", 0.5, 0.5, 0.5443], ["N", 0.6667, 0.8333, 0.5443], ["N", 0.5, 0.0, 0.5443], ["N", 0.6667, 0.3333, 0.5443], ["N", 0.8333, 0.6667, 0.5443], ["N", 0.8333, 0.1667, 0.5443], ["Ga", 0.0, 0.5, 0.5014], ["Ga", 0.1667, 0.8333, 0.5014], ["Ga", 0.0, 0.0, 0.5014], ["Ga", 0.1667, 0.3333, 0.5014], ["Ga", 0.3333, 0.6667, 0.5014], ["Ga", 0.3333, 0.1667, 0.5014], ["Ga", 0.5, 0.5, 0.5014], ["Ga", 0.6667, 0.8333, 0.5014], ["Ga", 0.5, 0.0, 0.5014], ["Ga", 0.6667, 0.3333, 0.5014], ["Ga", 0.8333, 0.6667, 0.5014], ["Ga", 0.8333, 0.1667, 0.5014], ["N", 0.1667, 0.6667, 0.4874], ["N", 0.3333, 1.0, 0.4874], ["N", 0.1667, 0.1667, 0.4874], ["N", 0.3333, 0.5, 0.4874], ["N", 0.5, 0.8333, 0.4874], ["N", 0.5, 0.3333, 0.4874], ["N", 0.6667, 0.6667, 0.4874], ["N", 0.8333, 1.0, 0.4874], ["N", 0.6667, 0.1667, 0.4874], ["N", 0.8333, 0.5, 0.4874], ["N", 0.0, 0.8333, 0.4874], ["N", 1.0, 0.3333, 0.4874], ["Ga", 0.1667, 0.6667, 0.4444], ["Ga", 0.3333, 1.0, 0.4444], ["Ga", 0.1667, 0.1667, 0.4444], ["Ga", 0.3333, 0.5, 0.4444], ["Ga", 0.5, 0.8333, 0.4444], ["Ga", 0.5, 0.3333, 0.4444], ["Ga", 0.6667, 0.6667, 0.4444], ["Ga", 0.8333, 1.0, 0.4444], ["Ga", 0.6667, 0.1667, 0.4444], ["Ga", 0.8333, 0.5, 0.4444], ["Ga", 0.0, 0.8333, 0.4444], ["Ga", 1.0, 0.3333, 0.4444], ["N", 0.0, 0.5, 0.4304], ["N", 0.1667, 0.8333, 0.4304], ["N", 0.0, 0.0, 0.4304], ["N", 0.1667, 0.3333, 0.4304], ["N", 0.3333, 0.6667, 0.4304], ["N", 0.3333, 0.1667, 0.4304], ["N", 0.5, 0.5, 0.4304], ["N", 0.6667, 0.8333, 0.4304], ["N", 0.5, 0.0, 0.4304], ["N", 0.6667, 0.3333, 0.4304], ["N", 0.8333, 0.6667, 0.4304], ["N", 0.8333, 0.1667, 0.4304], ["Ga", 0.0, 0.5, 0.3875], ["Ga", 0.1667, 0.8333, 0.3875], ["Ga", 0.0, 0.0, 0.3875], ["Ga", 0.1667, 0.3333, 0.3875], ["Ga", 0.3333, 0.6667, 0.3875], ["Ga", 0.3333, 0.1667, 0.3875], ["Ga", 0.5, 0.5, 0.3875], ["Ga", 0.6667, 0.8333, 0.3875], ["Ga", 0.5, 0.0, 0.3875], ["Ga", 0.6667, 0.3333, 0.3875], ["Ga", 0.8333, 0.6667, 0.3875], ["Ga", 0.8333, 0.1667, 0.3875], ["N", 0.1667, 0.6667, 0.3734], ["N", 0.3333, 1.0, 0.3734], ["N", 0.1667, 0.1667, 0.3734], ["N", 0.3333, 0.5, 0.3734], ["N", 0.5, 0.8333, 0.3734], ["N", 0.5, 0.3333, 0.3734], ["N", 0.6667, 0.6667, 0.3734], ["N", 0.8333, 1.0, 0.3734], ["N", 0.6667, 0.1667, 0.3734], ["N", 0.8333, 0.5, 0.3734], ["N", 0.0, 0.8333, 0.3734], ["N", 1.0, 0.3333, 0.3734], ["H", 0.3333, 1.0, 0.3511], ["H", 0.1667, 0.1667, 0.3511], ["H", 0.3333, 0.5, 0.3511], ["H", 0.5, 0.8333, 0.3511], ["H", 0.6667, 0.6667, 0.3511], ["H", 0.6667, 0.1667, 0.3511], ["H", 0.8333, 0.5, 0.3511], ["H", 0.0, 0.8333, 0.3511], ["H", 1.0, 0.3333, 0.3511], ["Ga", 0.9952, 0.4999, 0.9992], ["Ga", 0.1625, 0.838, 0.9994], ["Ga", 0.9954, 0.9974, 0.9996], ["Ga", 0.1542, 0.3247, 0.9988], ["Ga", 0.3311, 0.6592, 0.9979], ["Ga", 0.3346, 0.1661, 0.0], ["Ga", 0.4947, 0.4977, 0.0011], ["Ga", 0.6661, 0.8315, 0.0004], ["Ga", 0.4914, 0.9896, 0.0013], ["Ga", 0.6655, 0.3332, 0.0007], ["Ga", 0.8284, 0.6656, 0.0032], ["Ga", 0.8293, 0.1651, 0.003], ["N", 0.1671, 0.6693, 0.0117], ["N", 0.3306, 0.9994, 0.0148], ["N", 0.1655, 0.1636, 0.0129], ["N", 0.3242, 0.4917, 0.0132], ["N", 0.4966, 0.8263, 0.0141], ["N", 0.4983, 0.3332, 0.0144], ["N", 0.6601, 0.6628, 0.0151], ["N", 0.831, 0.9976, 0.0152], ["N", 0.6578, 0.1618, 0.0137], ["N", 0.8304, 0.499, 0.0152], ["N", 0.9963, 0.8329, 0.0148], ["N", 0.9953, 0.3352, 0.0148], ["Ga", 0.1672, 0.6674, 0.0557], ["Ga", 0.3328, 0.0001, 0.0572], ["Ga", 0.1667, 0.1664, 0.0563], ["Ga", 0.3316, 0.4989, 0.0564], ["Ga", 0.4995, 0.832, 0.0568], ["Ga", 0.4998, 0.3333, 0.057], ["Ga", 0.6656, 0.6663, 0.0575], ["Ga", 0.8332, 0.999, 0.0574], ["Ga", 0.665, 0.1661, 0.057], ["Ga", 0.8334, 0.4997, 0.0574], ["Ga", 0.0003, 0.8341, 0.0572], ["Ga", 0.0001, 0.3345, 0.0571], ["N", 0.0, 0.5, 0.071], ["N", 0.1667, 0.8333, 0.071], ["N", 0.0, 0.0, 0.071], ["N", 0.1667, 0.3333, 0.071], ["N", 0.3333, 0.6667, 0.071], ["N", 0.3333, 0.1667, 0.071], ["N", 0.5, 0.5, 0.071], ["N", 0.6667, 0.8333, 0.071], ["N", 0.5, 0.0, 0.071], ["N", 0.6667, 0.3333, 0.071], ["N", 0.8333, 0.6667, 0.071], ["N", 0.8333, 0.1667, 0.071], ["Ga", 0.0, 0.5, 0.1139], ["Ga", 0.1667, 0.8333, 0.1139], ["Ga", 0.0, 0.0, 0.1139], ["Ga", 0.1667, 0.3333, 0.1139], ["Ga", 0.3333, 0.6667, 0.1139], ["Ga", 0.3333, 0.1667, 0.1139], ["Ga", 0.5, 0.5, 0.1139], ["Ga", 0.6667, 0.8333, 0.1139], ["Ga", 0.5, 0.0, 0.1139], ["Ga", 0.6667, 0.3333, 0.1139], ["Ga", 0.8333, 0.6667, 0.1139], ["Ga", 0.8333, 0.1667, 0.1139], ["N", 0.1667, 0.6667, 0.128], ["N", 0.3333, 1.0, 0.128], ["N", 0.1667, 0.1667, 0.128], ["N", 0.3333, 0.5, 0.128], ["N", 0.5, 0.8333, 0.128], ["N", 0.5, 0.3333, 0.128], ["N", 0.6667, 0.6667, 0.128], ["N", 0.8333, 1.0, 0.128], ["N", 0.6667, 0.1667, 0.128], ["N", 0.8333, 0.5, 0.128], ["N", 0.0, 0.8333, 0.128], ["N", 1.0, 0.3333, 0.128], ["Ga", 0.1667, 0.6667, 0.1709], ["Ga", 0.3333, 1.0, 0.1709], ["Ga", 0.1667, 0.1667, 0.1709], ["Ga", 0.3333, 0.5, 0.1709], ["Ga", 0.5, 0.8333, 0.1709], ["Ga", 0.5, 0.3333, 0.1709], ["Ga", 0.6667, 0.6667, 0.1709], ["Ga", 0.8333, 1.0, 0.1709], ["Ga", 0.6667, 0.1667, 0.1709], ["Ga", 0.8333, 0.5, 0.1709], ["Ga", 0.0, 0.8333, 0.1709], ["Ga", 1.0, 0.3333, 0.1709], ["N", 0.0, 0.5, 0.1849], ["N", 0.1667, 0.8333, 0.1849], ["N", 0.0, 0.0, 0.1849], ["N", 0.1667, 0.3333, 0.1849], ["N", 0.3333, 0.6667, 0.1849], ["N", 0.3333, 0.1667, 0.1849], ["N", 0.5, 0.5, 0.1849], ["N", 0.6667, 0.8333, 0.1849], ["N", 0.5, 0.0, 0.1849], ["N", 0.6667, 0.3333, 0.1849], ["N", 0.8333, 0.6667, 0.1849], ["N", 0.8333, 0.1667, 0.1849], ["Ga", 0.0, 0.5, 0.2278], ["Ga", 0.1667, 0.8333, 0.2278], ["Ga", 0.0, 0.0, 0.2278], ["Ga", 0.1667, 0.3333, 0.2278], ["Ga", 0.3333, 0.6667, 0.2278], ["Ga", 0.3333, 0.1667, 0.2278], ["Ga", 0.5, 0.5, 0.2278], ["Ga", 0.6667, 0.8333, 0.2278], ["Ga", 0.5, 0.0, 0.2278], ["Ga", 0.6667, 0.3333, 0.2278], ["Ga", 0.8333, 0.6667, 0.2278], ["Ga", 0.8333, 0.1667, 0.2278], ["N", 0.1667, 0.6667, 0.2419], ["N", 0.3333, 1.0, 0.2419], ["N", 0.1667, 0.1667, 0.2419], ["N", 0.3333, 0.5, 0.2419], ["N", 0.5, 0.8333, 0.2419], ["N", 0.5, 0.3333, 0.2419], ["N", 0.6667, 0.6667, 0.2419], ["N", 0.8333, 1.0, 0.2419], ["N", 0.6667, 0.1667, 0.2419], ["N", 0.8333, 0.5, 0.2419], ["N", 0.0, 0.8333, 0.2419], ["N", 1.0, 0.3333, 0.2419], ["H", 0.3333, 1.0, 0.2642], ["H", 0.1667, 0.1667, 0.2642], ["H", 0.3333, 0.5, 0.2642], ["H", 0.5, 0.8333, 0.2642], ["H", 0.6667, 0.6667, 0.2642], ["H", 0.6667, 0.1667, 0.2642], ["H", 0.8333, 0.5, 0.2642], ["H", 0.0, 0.8333, 0.2642], ["H", 1.0, 0.3333, 0.2642], ["Ti", 0.5465, 0.3801, 0.9388], ["Be", 0.4482, 0.0521, 0.7085], ["O", 0.3455, 0.6676, 0.7399], ["Ti", 0.8488, 0.0078, 0.682], ["O", 0.5018, 0.3615, 0.6976], ["O", 0.5079, 0.9525, 0.6542], ["Be", 0.077, 0.2214, 0.6727], ["Ti", 0.0031, 0.5359, 0.7282], ["O", 0.4274, 0.9067, 0.7574], ["O", 0.4892, 0.488, 0.9593], ["O", 0.9028, 0.5054, 0.7672], ["O", 0.8232, 0.7019, 0.7561], ["O", 0.2101, 0.8313, 0.6531], ["Ti", 0.2997, 0.3954, 0.7741], ["Be", 0.1352, 0.359, 0.9316], ["O", 0.9742, 0.5198, 0.96], ["Be", 0.5069, 0.5146, 0.7053], ["Ti", 0.3458, 0.0128, 0.9403], ["O", 0.8498, 0.8459, 0.915], ["O", 0.5099, 0.1078, 0.914], ["O", 0.2752, 0.7531, 0.7977], ["Be", 0.027, 0.2541, 0.7346], ["Ti", 0.8528, 0.6164, 0.7869], ["O", 0.9368, 0.3358, 0.739], ["O", 0.0957, 0.2885, 0.9608], ["O", 0.2489, 0.777, 0.86], ["O", 0.2487, 0.9556, 0.8281], ["O", 0.3571, 0.6165, 0.8678], ["O", 0.8145, 0.145, 0.9636], ["O", 0.3973, 0.5746, 0.789], ["O", 0.0023, 0.1822, 0.7021], ["O", 0.5036, 0.0792, 0.807], ["O", 0.3664, 0.51, 0.6989], ["O", 0.7498, 0.842, 0.6557], ["Be", 0.4717, 0.723, 0.8915], ["O", 0.437, 0.2992, 0.9047], ["Be", 0.749, 0.7082, 0.6695], ["O", 0.5374, 0.5216, 0.7412], ["O", 0.636, 0.822, 0.7572], ["O", 0.6006, 0.8554, 0.8739], ["Ti", 0.6444, 0.8198, 0.838], ["O", 0.7096, 0.0229, 0.705], ["Be", 0.3369, 0.511, 0.6663], ["O", 0.9826, 0.493, 0.6543], ["Ti", 0.7695, 0.0077, 0.7431], ["O", 0.5153, 0.0423, 0.8618], ["O", 0.1064, 0.1041, 0.9127], ["Ti", 0.6633, 0.1969, 0.833], ["Be", 0.5668, 0.2643, 0.6737], ["O", 0.279, 0.4088, 0.918], ["O", 0.8287, 0.8938, 0.7159], ["O", 0.3926, 0.4063, 0.836], ["O", 0.4085, 0.2049, 0.6546], ["O", 0.9725, 0.9962, 0.9593], ["Ti", 0.7924, 0.2978, 0.7655], ["O", 0.1931, 0.3786, 0.743], ["O", 0.5855, 0.6345, 0.843], ["Be", 0.0454, 0.1263, 0.7874], ["Be", 0.2637, 0.5206, 0.7203], ["Be", 0.5676, 0.5012, 0.8264], ["O", 0.5238, 0.6462, 0.9139], ["O", 0.1423, 0.7148, 0.7446], ["Be", 0.4223, 0.7954, 0.9453], ["O", 0.355, 0.6447, 0.9574], ["O", 0.0149, 0.8858, 0.8588], ["Ti", 0.0333, 0.9035, 0.929], ["Ti", 0.5041, 0.3308, 0.7394], ["O", 0.2907, 0.1295, 0.8675], ["Be", 0.653, 0.078, 0.6775], ["Be", 0.4278, 0.3397, 0.6675], ["Ti", 0.9897, 0.308, 0.8711], ["O", 0.675, 0.3635, 0.9605], ["O", 0.7872, 0.1166, 0.6567], ["Be", 0.1299, 0.9291, 0.8016], ["O", 0.0737, 0.4876, 0.8651], ["Ti", 0.3435, 0.8145, 0.6694], ["O", 0.6969, 0.3713, 0.6557], ["Be", 0.4251, 0.5479, 0.8504], ["Ti", 0.4711, 0.1835, 0.8781], ["Ti", 0.8706, 0.5724, 0.9389], ["Ti", 0.4399, 0.745, 0.7737], ["Be", 0.1542, 0.7742, 0.7764], ["O", 0.3305, 0.647, 0.6537], ["O", 0.0527, 0.013, 0.806], ["O", 0.8055, 0.2072, 0.8595], ["O", 0.1549, 0.371, 0.6575], ["Ti", 0.913, 0.1173, 0.9381], ["O", 0.641, 0.3189, 0.7566], ["O", 0.9569, 0.1194, 0.7595], ["O", 0.0021, 0.2878, 0.9113], ["O", 0.3842, 0.1757, 0.9595], ["Ti", 0.3674, 0.8757, 0.8264], ["O", 0.0159, 0.0792, 0.6555], ["Be", 0.087, 0.4674, 0.6713], ["O", 0.8202, 0.9328, 0.8319], ["O", 0.6025, 0.3032, 0.8529], ["Ti", 0.2402, 0.2464, 0.8935], ["O", 0.575, 0.1495, 0.6904], ["O", 0.758, 0.0484, 0.9128], ["O", 0.3584, 0.8859, 0.7058], ["O", 0.8836, 0.5297, 0.7032], ["O", 0.4264, 0.9244, 0.9624], ["O", 0.6603, 0.8105, 0.9607], ["O", 0.2204, 0.9499, 0.9087], ["O", 0.3774, 0.2834, 0.7697], ["Ti", 0.4127, 0.0531, 0.7694], ["Ti", 0.6985, 0.7138, 0.7341], ["Be", 0.8467, 0.5095, 0.6682], ["O", 0.1635, 0.9049, 0.9612], ["Be", 0.401, 0.5456, 0.9363], ["O", 0.5244, 0.8478, 0.8144], ["O", 0.6532, 0.6443, 0.696], ["O", 0.0281, 0.7557, 0.7984], ["O", 0.8328, 0.6465, 0.6556], ["O", 0.7918, 0.291, 0.8059], ["Be", 0.3026, 0.7884, 0.7343], ["Be", 0.2204, 0.6227, 0.8647], ["Be", 0.9627, 0.9452, 0.8331], ["O", 0.6938, 0.5275, 0.8081], ["O", 0.4114, 0.1265, 0.7325], ["O", 0.2285, 0.9516, 0.7744], ["O", 0.8261, 0.6812, 0.9627], ["O", 0.693, 0.5271, 0.9192], ["O", 0.445, 0.8308, 0.9127], ["O", 0.6995, 0.1052, 0.7602], ["Be", 0.2331, 0.3057, 0.8316], ["O", 0.4331, 0.4608, 0.6505], ["O", 0.1392, 0.2672, 0.8607], ["Ti", 0.1795, 0.9122, 0.8656], ["Ti", 0.6956, 0.7149, 0.9331], ["Ti", 0.5921, 0.9954, 0.8966], ["O", 0.1613, 0.2796, 0.8008], ["O", 0.1361, 0.5247, 0.7027], ["O", 0.9934, 0.719, 0.9184]]}, "definitions": "The barrier for holes is the channel's valence edge less the insulator's, and that for electrons is the insulator's conduction edge less the channel's. By our own rule, the glass's valence edge passes over one filled level for every 20 anions, which in oxides usually puts it 0.2 to 0.7 eV under the highest, and with nitrogen can put it further. Its conduction edge passes over up to as many empty levels that are spread over fewer than ten atoms.", "run_times": ["r²SCAN and HSE06 on the channel's crystal (4 atoms): 11 s on 16 vCPUs (Intel Xeon).", "melt, quench and vibrations of the glass with PET-MAD, 6 runs (120 atoms): 2,001 to 2,997 s each on 4 vCPUs (AMD EPYC, Intel Xeon).", "r²SCAN relaxation of the glass in the DFT code, 6 runs (120 atoms): 255 to 1,014 s each on 16 vCPUs (AMD EPYC, Intel Xeon).", "levels of the glass in the DFT code, once with HSE06 and twice with dielectric-dependent PBE0, 6 runs (120 atoms): 254 to 688 s each on 16 vCPUs (AMD EPYC, Intel Xeon).", "melt and quench of the insulator on the channel with PET-MAD, 10 runs (302 atoms): 736 to 1,907 s each on 16 vCPUs (AMD EPYC, Intel Xeon).", "r²SCAN relaxation of the stack in the DFT code, 10 runs (392 atoms): 367 to 690 s each on 16 vCPUs (AMD EPYC, Intel Xeon)."]}